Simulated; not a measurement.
{"formula": "NaVO(AsO4)", "space_group": "P2_1/c", "property": "orbital make-up of the electronic states", "method": {"name": "r²SCAN+U (U = 1 eV on V), with Löwdin's projections of the states", "program": "our DFT code", "known_error": "In our tests on eleven compounds of Cr to Ni, VASP's U, which acts on other orbitals than our DFT code's, gave the d states 1 to 9 points more of the valence edge, in one made the lowest empty state another band's, and moved the d states' centre up by up to 0.4 eV and the anion's p down by up to 0.6 in the five where those were compared, while another choice of orbitals often changes a share by 10 to 60% of itself."}, "notes": ["Our DFT code projects the states on free atoms' orbitals, made orthogonal by Löwdin's method, and our own script averages over energy, so counts and shares are approximate.", "A shell's centre is the mean energy of the middle 80% of its filled states, over all its element's atoms, and its marks are the means around their 10% and 90% points. Its count includes its share of the bonds, so a formally empty shell has one too.", "What a shell has below the lowest energy that is counted, as in the 2s bands of N, O and F, is left out, so its count can be short.", "Energies are from the valence-band top, and states are counted down to −12 eV, or −17 for As 4s. A shell may have gaps between its marks, so its centre is a mean and needn't be a level. Weight in a distant band can pull a mark far out, and the centre too.", "The U lowers the filled states of the shell that it acts on and raises the empty ones, so these figures depend on its size.", "The shares of the highest filled and the lowest empty state are means over any states that are degenerate with them. Those within 0.3 eV can differ, since a flatter band nearby can outweigh that state.", "The rest of the states lies in shells that aren't named, such as most elements' outer s, or in no orbital, as between the atoms. Most metals' empty p shells aren't projected on, so their neighbours' counts and shares take in part of that weight.", "The remaining notes are on the crystal's structure and ground state.", "r²SCAN+U can choose the wrong magnetic order, or give one to a crystal that really has none.", "A U can give moments to a compound with one d electron that really has none, as it does the metal SrVO₃, and VO₂, whose ions really pair."], "caution": "The crystal's structure or ground state is in some doubt; see the notes after the results.", "values": {"filled_shells": {"V 3d": {"electrons_per_atom": 2.9, "centre_eV": -3.33, "lower_mark_eV": -6.2, "upper_mark_eV": -0.1}, "As 4s": {"electrons_per_atom": 0.5, "centre_eV": -9.62, "lower_mark_eV": -9.8, "upper_mark_eV": -8.6}, "As 4p": {"electrons_per_atom": 1.2, "centre_eV": -6.01, "lower_mark_eV": -6.6, "upper_mark_eV": -3.7}, "O 2p": {"electrons_per_atom": 4.9, "centre_eV": -3.63, "lower_mark_eV": -6.6, "upper_mark_eV": -1.9}}, "shares_within_0.3_eV_of_the_valence_band_top_percent": {"V 3d": 70, "O 2p": 26, "As 4p": 1, "the rest": 2}, "shares_within_0.3_eV_of_the_conduction_band_bottom_percent": {"V 3d": 76, "O 2p": 20, "As 4s": 1, "As 4p": 1, "the rest": 3}, "shares_of_the_highest_filled_state_percent": {"V 3d": 68, "O 2p": 29, "As 4p": 1, "the rest": 2}, "shares_of_the_lowest_empty_state_percent": {"V 3d": 75, "O 2p": 20, "As 4s": 1, "As 4p": 1, "the rest": 2}}, "structure": {"cell": {"a": 6.66, "b": 8.72, "c": 7.157, "beta": 114.79}, "sites": [["Na", "4e", 0.2406, 0.081, 0.2244], ["V", "4e", 0.2568, 0.7385, 0.9756], ["As", "4e", 0.2487, 0.0642, 0.7472], ["O", "4e", 0.0509, 0.176, 0.5746], ["O", "4e", 0.1501, 0.5449, 0.3864], ["O", "4e", 0.2475, 0.6863, 0.7506], ["O", "4e", 0.3692, 0.543, 0.1256], ["O", "4e", 0.4309, 0.1911, 0.9075]], "relaxed_in": "r²SCAN+U (U = 1 eV on V)", "starting_structure": "a calculated one from the Materials Project"}, "ground_state": {"method": "r²SCAN+U", "program": "our DFT code", "energy_above_hull_meV_per_atom": 0, "magnetic_order": "antiferromagnetic"}, "notes_on_the_results": {"notes": ["The remaining notes are on the crystal's structure and ground state.", "The electrons with a U may settle in several states, and this is the lowest that a search found in this cell."]}, "run_times": {"this_property": ["Our DFT code, r²SCAN+U single point with density of states (32 atoms, 48 k-points, 567-point k-mesh for the density of states, spin-polarised): 6.5 min on 16 vCPUs (AMD EPYC)."]}}